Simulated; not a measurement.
{"series": "The ions of RuIₙ, in the gas", "what_changes": "the number of I ligands, n", "about": "These values are gathered from the members' own records, and the series may have further members that aren't given here. A pair of members is compared in the methods that have both. The methods disagree on it if two put it in opposite orders, each by more than any stated margin, and it's otherwise too close to tell if one is within that margin. Signs are counted likewise. A percentage is null where the mean size is within the margin. Agreement between methods doesn't show that they're right.", "quantities": [{"quantity": "the vertical ionisation energy, in eV", "methods_and_checks": ["Single points in PySCF, in a triple-zeta basis with diffuse functions (quadruple zeta for CCSD(T)), on ωB97X-D3(BJ) structures, with a shared spin–orbit shift and, unless the value is vertical, zero-point energy. A member may never have been made. The check that follows covers only the members that are marked as within it. On 24 measured vertical ionisation energies of transition metals' compounds (d⁰ and d¹⁰ halides and oxides, metallocenes and two carbonyls), ωB97M-V is off by a mean of 0.22 eV (2.3%), which passes the limit of 5% that was set beforehand, as do its trends."], "members": [{"member": "RuI", "ωB97M-V": 8.0, "PBE0-D3(BJ)": 7.74, "r²SCAN-D4": 7.66, "B2GP-PLYP-D3(BJ)": 7.8, "CCSD(T)": 7.76}, {"member": "RuI2", "note": "ωB97M-V is 0.38 eV from CCSD(T) for this value, so the main value is unsure.", "ωB97M-V": 9.29, "PBE0-D3(BJ)": 8.84, "r²SCAN-D4": 8.64, "B2GP-PLYP-D3(BJ)": 8.76, "CCSD(T)": 8.91}, {"member": "RuI3", "ωB97M-V": 8.68, "PBE0-D3(BJ)": 8.3, "r²SCAN-D4": 8.12, "B2GP-PLYP-D3(BJ)": 8.09, "CCSD(T)": 8.35}, {"member": "RuI4", "note": "ωB97M-V is 0.40 eV from CCSD(T) for this value, so the main value is unsure.", "ωB97M-V": 8.54, "PBE0-D3(BJ)": 8.13, "r²SCAN-D4": 7.88, "B2GP-PLYP-D3(BJ)": 7.95, "CCSD(T)": 8.14}], "agreement": {"margin": 0.05, "all methods": {"on_each_member's_sign": {"agree": 4, "disagree": 0}, "on_each_pair's_order": {"agree": 6, "disagree": 0}}, "PBE0-D3(BJ) against ωB97M-V": {"on_each_member's_sign": {"agree": 4, "disagree": 0}, "on_each_pair's_order": {"agree": 6, "disagree": 0}, "mean_difference": -0.375, "mean_absolute_difference_as_percent_of_the_mean_size": 4.3, "mean_absolute_difference_in_changes_between_members_as_percent_of_their_mean_size": 15.0}, "r²SCAN-D4 against ωB97M-V": {"on_each_member's_sign": {"agree": 4, "disagree": 0}, "on_each_pair's_order": {"agree": 6, "disagree": 0}, "mean_difference": -0.552, "mean_absolute_difference_as_percent_of_the_mean_size": 6.4, "mean_absolute_difference_in_changes_between_members_as_percent_of_their_mean_size": 26.2}, "B2GP-PLYP-D3(BJ) against ωB97M-V": {"on_each_member's_sign": {"agree": 4, "disagree": 0}, "on_each_pair's_order": {"agree": 6, "disagree": 0}, "mean_difference": -0.477, "mean_absolute_difference_as_percent_of_the_mean_size": 5.5, "mean_absolute_difference_in_changes_between_members_as_percent_of_their_mean_size": 30.7}, "CCSD(T) against ωB97M-V": {"on_each_member's_sign": {"agree": 4, "disagree": 0}, "on_each_pair's_order": {"agree": 6, "disagree": 0}, "mean_difference": -0.337, "mean_absolute_difference_as_percent_of_the_mean_size": 3.9, "mean_absolute_difference_in_changes_between_members_as_percent_of_their_mean_size": 13.2}}}, {"quantity": "the adiabatic ionisation energy, in eV", "methods_and_checks": ["Single points in PySCF, in a triple-zeta basis with diffuse functions (quadruple zeta for CCSD(T)), on ωB97X-D3(BJ) structures, with a shared spin–orbit shift and, unless the value is vertical, zero-point energy. A member may never have been made. Each ion has the lowest form that any start reached. Other isomers weren't searched for, and may lie lower. The check that follows covers only the members that are marked as within it. On 23 measured adiabatic ionisation energies of transition metals' compounds (small oxides, carbonyls, Cp compounds and three monofluorides), ωB97M-V is off by a mean of 0.22 eV (2.9%), which passes the limit of 5% that was set beforehand, as do its trends."], "members": [{"member": "RuI", "ωB97M-V": 7.99, "PBE0-D3(BJ)": 7.74, "r²SCAN-D4": 7.66, "B2GP-PLYP-D3(BJ)": 7.79, "CCSD(T)": 7.77}, {"member": "RuI2", "note": "The methods disagree on the spin of RuI2⁺: the quartet is lower in ωB97M-V, by up to 0.16 eV. The relaxed RuI2⁺ is taken as the sextet in every method.", "ωB97M-V": 9.08, "PBE0-D3(BJ)": 8.73, "r²SCAN-D4": 8.5, "B2GP-PLYP-D3(BJ)": 8.59, "CCSD(T)": 8.74}, {"member": "RuI3", "note": "The methods disagree on the spin of RuI3⁺: the triplet is lower in ωB97M-V, by up to 0.07 eV. The relaxed RuI3⁺ is taken as the quintet in every method.", "ωB97M-V": 8.71, "PBE0-D3(BJ)": 8.34, "r²SCAN-D4": 8.18, "B2GP-PLYP-D3(BJ)": 8.1, "CCSD(T)": 8.41}, {"member": "RuI4", "ωB97M-V": 8.59, "PBE0-D3(BJ)": 8.2, "r²SCAN-D4": 7.99, "B2GP-PLYP-D3(BJ)": 7.98, "CCSD(T)": 8.25}], "agreement": {"margin": 0.05, "all methods": {"on_each_member's_sign": {"agree": 4, "disagree": 0}, "on_each_pair's_order": {"agree": 6, "disagree": 0}}, "PBE0-D3(BJ) against ωB97M-V": {"on_each_member's_sign": {"agree": 4, "disagree": 0}, "on_each_pair's_order": {"agree": 6, "disagree": 0}, "mean_difference": -0.34, "mean_absolute_difference_as_percent_of_the_mean_size": 4.0, "mean_absolute_difference_in_changes_between_members_as_percent_of_their_mean_size": 13.0}, "r²SCAN-D4 against ωB97M-V": {"on_each_member's_sign": {"agree": 4, "disagree": 0}, "on_each_pair's_order": {"agree": 6, "disagree": 0}, "mean_difference": -0.51, "mean_absolute_difference_as_percent_of_the_mean_size": 5.9, "mean_absolute_difference_in_changes_between_members_as_percent_of_their_mean_size": 25.4}, "B2GP-PLYP-D3(BJ) against ωB97M-V": {"on_each_member's_sign": {"agree": 4, "disagree": 0}, "on_each_pair's_order": {"agree": 6, "disagree": 0}, "mean_difference": -0.478, "mean_absolute_difference_as_percent_of_the_mean_size": 5.6, "mean_absolute_difference_in_changes_between_members_as_percent_of_their_mean_size": 39.8}, "CCSD(T) against ωB97M-V": {"on_each_member's_sign": {"agree": 4, "disagree": 0}, "on_each_pair's_order": {"agree": 6, "disagree": 0}, "mean_difference": -0.3, "mean_absolute_difference_as_percent_of_the_mean_size": 3.5, "mean_absolute_difference_in_changes_between_members_as_percent_of_their_mean_size": 11.8}}}, {"quantity": "the adiabatic electron affinity, in eV", "methods_and_checks": ["Single points in PySCF, in a triple-zeta basis with diffuse functions (quadruple zeta for CCSD(T)), on ωB97X-D3(BJ) structures, with a shared spin–orbit shift and, unless the value is vertical, zero-point energy. A member may never have been made. Each ion has the lowest form that any start reached. Other isomers weren't searched for, and may lie lower. The check that follows covers only the members that are marked as within it. On 36 measured adiabatic electron affinities of transition metals' compounds (mostly oxides and carbonyls, with only two halides), ωB97M-V is off by a mean of 0.20 eV (9.8%), which passes the limit of 12% that was set beforehand, as do its trends."], "members": [{"member": "RuI", "ωB97M-V": 1.45, "PBE0-D3(BJ)": 1.56, "r²SCAN-D4": 1.65, "B2GP-PLYP-D3(BJ)": 1.55, "CCSD(T)": 1.68}, {"member": "RuI2", "ωB97M-V": 3.15, "PBE0-D3(BJ)": 2.8, "r²SCAN-D4": 2.73, "B2GP-PLYP-D3(BJ)": 2.98, "CCSD(T)": 2.98}, {"member": "RuI3", "ωB97M-V": 3.98, "PBE0-D3(BJ)": 3.64, "r²SCAN-D4": 3.45, "B2GP-PLYP-D3(BJ)": 3.56, "CCSD(T)": 3.75}, {"member": "RuI4", "note": "The methods disagree on the spin of RuI4⁻: the doublet is lower in B2GP-PLYP-D3(BJ), by up to 0.02 eV. The relaxed RuI4⁻ is taken as the sextet in every method. The quartet of RuI4⁻ lies too close to its sextet to be sure of its spin.", "ωB97M-V": 3.84, "PBE0-D3(BJ)": 3.7, "r²SCAN-D4": 3.59, "B2GP-PLYP-D3(BJ)": 3.02, "CCSD(T)": 3.68}], "agreement": {"margin": 0.05, "all methods": {"on_each_member's_sign": {"agree": 4, "disagree": 0}, "on_each_pair's_order": {"agree": 4, "disagree": 1, "too_close_to_tell": 1}}, "PBE0-D3(BJ) against ωB97M-V": {"on_each_member's_sign": {"agree": 4, "disagree": 0}, "on_each_pair's_order": {"agree": 5, "disagree": 1}, "mean_difference": -0.18, "mean_absolute_difference_as_percent_of_the_mean_size": 7.6, "mean_absolute_difference_in_changes_between_members_as_percent_of_their_mean_size": 19.1}, "r²SCAN-D4 against ωB97M-V": {"on_each_member's_sign": {"agree": 4, "disagree": 0}, "on_each_pair's_order": {"agree": 5, "disagree": 1}, "mean_difference": -0.25, "mean_absolute_difference_as_percent_of_the_mean_size": 11.3, "mean_absolute_difference_in_changes_between_members_as_percent_of_their_mean_size": 28.5}, "B2GP-PLYP-D3(BJ) against ωB97M-V": {"on_each_member's_sign": {"agree": 4, "disagree": 0}, "on_each_pair's_order": {"agree": 5, "disagree": 0, "too_close_to_tell": 1}, "mean_difference": -0.327, "mean_absolute_difference_as_percent_of_the_mean_size": 12.2, "mean_absolute_difference_in_changes_between_members_as_percent_of_their_mean_size": 36.4}, "CCSD(T) against ωB97M-V": {"on_each_member's_sign": {"agree": 4, "disagree": 0}, "on_each_pair's_order": {"agree": 6, "disagree": 0}, "mean_difference": -0.0825, "mean_absolute_difference_as_percent_of_the_mean_size": 6.4, "mean_absolute_difference_in_changes_between_members_as_percent_of_their_mean_size": 16.8}}}, {"quantity": "the peak of the total cross section for ionisation by electrons, in Å²", "methods_and_checks": ["The binary-encounter-Bethe (BEB) model, on PySCF's Hartree–Fock orbitals with its threshold moved to DFT's ionisation energy, or on G₀W₀'s levels from ωB97X-D3(BJ). Both have core potentials beyond Ne. On 1 measured peak cross section of a transition metal's compound, BEB on Hartree–Fock's levels is off by 0.30 Å² (2.0%), but that is too few to judge."], "members": [{"member": "RuI", "note": "Hartree–Fock settled in another electronic state than DFT's, so the sum on its levels is rougher than usual.", "BEB on Hartree–Fock's levels": 11.9}, {"member": "RuI2", "BEB on Hartree–Fock's levels": 14.9, "BEB on G₀W₀'s levels": 16.9}, {"member": "RuI3", "BEB on Hartree–Fock's levels": 19.3, "BEB on G₀W₀'s levels": 22.3}, {"member": "RuI4", "BEB on Hartree–Fock's levels": 24.8, "BEB on G₀W₀'s levels": 28.3}], "agreement": {"BEB on G₀W₀'s levels against BEB on Hartree–Fock's levels": {"on_each_member's_sign": {"agree": 3, "disagree": 0}, "on_each_pair's_order": {"agree": 3, "disagree": 0}, "mean_difference": 2.83, "mean_absolute_difference_as_percent_of_the_mean_size": 14.4, "mean_absolute_difference_in_changes_between_members_as_percent_of_their_mean_size": 15.2}}}, {"quantity": "the mean static electronic polarisability, in Å³", "methods_and_checks": ["ωB97M-V without its VV10 term, in PySCF, with all electrons in x2c-TZVPPall and diffuse functions. The polarisability is the electronic part alone, from the dipole in small static fields. The check that follows covers only the members that are marked as within it. On 16 measured polarisabilities (of hydrides, halides, three metallocenes and OsO4), ωB97M-V is off by a mean of 0.31 Å³ (3.6%), which passes the limit of 6% that was set beforehand, as do its trends."], "members": [{"member": "RuI", "ωB97M-V": 15.7}, {"member": "RuI2", "ωB97M-V": 17.8}, {"member": "RuI3", "ωB97M-V": 23.9}, {"member": "RuI4", "ωB97M-V": 29.5}]}]}